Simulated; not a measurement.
{"formula": "Fr3NpF7", "space_group": "Cm", "property": "magnetic ground state among collinear orders", "method": {"name": "r²SCAN+U (U = 1 eV on Np)", "program": "dft", "known_error": "Our tests don't give its error for the magnetic order of a compound of Np or Pu, and it can choose the wrong order, or give one to a crystal that really has none."}, "notes": ["The moments are spins alone, and a site's is that within a sphere whose radius is about 0.4 of its atom's shortest bond.", "The values with spin–orbit coupling rest on a further run, with no atom moved and the spins started along c. All the others leave it out. A small change in an actinide's spin doesn't show that the coupling matters little.", "Nearly all the compounds of Fr from which the hull is built are copies of like elements' compounds, so a missing competing phase is likelier than usual.", "The moments on neptunium are the spins alone, without the orbital moment, which opposes the spin and is usually as large or larger. The real moments on neptunium, and their order, may be quite different, or they may vanish.", "With spin–orbit coupling a gap in r²SCAN+U is usually too narrow, so it needn't be nearer the real one than the gap without."], "caution": "Some of these results are doubtful; see the notes after them.", "structure": {"cell": {"a": 9.615, "b": 9.138, "c": 7.788, "beta": 124.09}, "sites": [["Fr", "2a", 0, 0, 0], ["Fr", "4b", 0.0011, 0.2599, 0.4967], ["Np", "2a", 0.5426, 0, 0.0274], ["F", "2a", 0.3786, 0, 0.1443], ["F", "2a", 0.6317, 0, 0.8169], ["F", "2a", 0.8327, 0, 0.2301], ["F", "4b", 0.1286, 0.297, 0.2227], ["F", "4b", 0.3757, 0.1668, 0.7969]], "relaxed_in": "r²SCAN+U (U = 1 eV on Np)", "starting_structure": "a guess, made by putting other elements into another crystal's structure, with its cell estimated from like compounds, by learned potentials and a fit to DFT's volumes"}, "values": {"magnetic_order": "ferromagnetic", "kind_of_order_is_decided_in_this_method": false, "net_moment_μB_per_formula_unit": 3.0, "magnetisation_T": 0.12, "site_moments_μB": {"Np": 2.6}, "with_spin_orbit": {"sizes_of_spin_moments_μB": {"Np": 2.48}, "net_spin_moment_μB_per_formula_unit": 2.87}, "without_it_on_the_same_k_points": {"sizes_of_spin_moments_μB": {"Np": 2.6}, "net_spin_moment_μB_per_formula_unit": 3.0}}, "ground_state": {"method": "r²SCAN+U", "program": "dft", "energy_above_hull_meV_per_atom": 0}, "notes_on_the_results": {"notes": ["The lowest orders that were compared lie within 1 meV per magnetic atom of each other, so in this method the crystal would order only below about 10 K, if at all, unless other pairs of spins couple more strongly.", "The magnetic order is undecided, since the lowest states are too close to rank with confidence. One of them has opposed spins and no net moment, and the values are for another.", "This is the lowest state found from seven collinear starts. With the full k-points, and relaxed only where that promised a gain, the best other state, in which the share of Np–Np pairs that are opposed is all at 6.63 Å and all at 7.79 Å, lies within 0.1 meV per Np of it.", "The electrons with a U may settle in several states, and this is the lowest that a search found in this cell. A run that starts from free atoms' orbitals, with high parallel spins, ends instead in another insulating state. Before DFT's relaxation, which may have begun from a structure that a learned potential had relaxed, that lies 10 meV per atom above the lowest state that a search of the orbitals finds."]}}